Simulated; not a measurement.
{"formula": "TlNbH2Cl8", "space_group": "P-1", "property": "effective masses", "method": {"name": "r²SCAN+rVV10 without spin–orbit coupling or phonons, as the bare bands' conductivity masses, averaged over each edge's carriers at 300 K", "program": "The DFT code and BoltzTraP2 26.3.1"}, "notes": ["A carrier's mass is the harmonic mean over directions.", "The distance to the next band is the least at one k-point, among the states within 0.1 eV of the edge.", "Spin–orbit coupling on its heavy atoms can change the masses markedly.", "Coordinates of k are in the reciprocal axes of the conventional cell.", "The remaining notes are on the crystal's structure and ground state.", "The gap of a halide in r²SCAN+rVV10 is typically 25 to 35% too narrow, by our tests."], "caution": "Some of these results are doubtful; see the notes after them.", "values": {"electron_mass_mₑ": 3.3, "electron_masses_by_direction_mₑ": {"at 16° from the normal to the ac plane": 1.8, "at 16° from a": 3.5, "at 2° from the normal to the ab plane": 13}, "electron_mass_within_layers_mₑ": 2.4, "electron_density_of_states_mass_mₑ": 4.4, "effective_density_of_conduction_states_at_300_K_per_cm3": 2.3e+20, "conduction_bottom_at": "zone-boundary point k = (0.5, 0, −0.5)", "distance_to_the_next_conduction_band_eV": 0.01, "hole_mass_mₑ": 2.6, "hole_masses_by_direction_mₑ": {"at 14° from the normal to the ac plane": 1.6, "at 13° from a": 2.4, "at 5° from the normal to the ab plane": 12}, "hole_mass_within_layers_mₑ": 1.9, "hole_density_of_states_mass_mₑ": 5.0, "effective_density_of_valence_states_at_300_K_per_cm3": 2.8e+20, "valence_top_at": "near k = (0.19, 0.17, −0.39)", "distance_to_the_next_valence_band_eV": 0.21}, "structure": {"cell": {"a": 6.306, "b": 7.154, "c": 6.487, "alpha": 89.26, "beta": 96.27, "gamma": 100.62}, "sites": [["Tl", "1a", 0, 0, 0], ["Nb", "1e", 0.5, 0.5, 0], ["H", "2i", 0.3684, 0.8153, 0.6141], ["Cl", "2i", 0.1969, 0.8917, 0.5684], ["Cl", "2i", 0.1591, 0.4235, 0.8039], ["Cl", "2i", 0.4087, 0.7812, 0.1195], ["Cl", "2i", 0.3539, 0.3293, 0.2875]], "relaxed_in": "r²SCAN+rVV10", "starting_structure": "a calculated one from the Alexandria database"}, "ground_state": {"method": "r²SCAN+rVV10", "program": "dft", "energy_above_hull_meV_per_atom": 14, "magnetic_order": "none"}, "notes_on_the_results": {"notes": ["The remaining notes are on the crystal's structure and ground state.", "The crystal's relaxation moved far from the starting structure."], "on_the_method": {"known_error": "We have no test on bands as narrow as its electrons', whose masses depend strongly on the functional, and whose real carriers often hop as small polarons, while in our tests the holes' masses of nine semiconductors were 13% off HSE06's."}}, "run_times": {"this_property": ["r²SCAN+rVV10 single point with band energies, 5 runs (12 atoms, 36 k-points): from 5 s (bands at 101 k-points) to 16 s (bands at 320 k-points) on 16 vCPUs, summing to 50 s.", "r²SCAN+rVV10 single point with band energies (12 atoms, 36 k-points, bands at 1 k-point): 16 s on 4 vCPUs (Intel Xeon).", "BoltzTraP2, band interpolation and Boltzmann transport (12 atoms, 7 bands, 615 irreducible k-points): 8 s on 4 vCPUs (Intel Xeon).", "Together these used 15 vCPU-minutes."]}}